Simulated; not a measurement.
{"formula": "CsEr2Cu3Se5", "space_group": "Cmcm", "property": "effective masses", "method": {"name": "r²SCAN without spin–orbit coupling or phonons, as the bare bands' conductivity masses, averaged over each edge's carriers at 300 K", "program": "Our DFT code and BoltzTraP2 26.3.1", "known_error": "We have no test with 4f electrons in the core, and in our tests against HSE06 with spin–orbit coupling, r²SCAN's mean masses were 8% off for the electrons of 12 semiconductors and 13% off for the holes of nine, which were mostly too light."}, "notes": ["A carrier's mass is the harmonic mean over directions.", "The distance to the next band is the least at one k-point, among the states within 0.1 eV of the edge.", "Real 4f levels, which are left out, can lie within the gap, and then take the place of a band edge.", "Coordinates of k are in the reciprocal axes of the conventional cell.", "The remaining notes are on the crystal's structure and ground state.", "Er is calculated as trivalent, with its 4f electrons held in the core, so their moment and levels are left out. Its PAW file is pslibrary's, regenerated with an added f projector that was set by agreement with VASP.", "r²SCAN puts Cu's and Ag's filled d levels too high, so such a compound's gap is typically 0.6 to 1.1 eV too narrow, and can close."], "values": {"electron_mass_mₑ": 0.57, "electron_masses_by_direction_mₑ": {"along a": 0.24, "along b": 1.5, "along c": 1.9}, "electron_density_of_states_mass_mₑ": 0.81, "effective_density_of_conduction_states_at_300_K_per_cm3": 1.8e+19, "conduction_bottom_at": "zone-boundary point k = (0, 1, 0)", "distance_to_the_next_conduction_band_eV": 0.0, "hole_mass_mₑ": 1.1, "hole_masses_by_direction_mₑ": {"along a": 0.8, "along c": 1.1, "along b": 2.0}, "hole_density_of_states_mass_mₑ": 1.3, "effective_density_of_valence_states_at_300_K_per_cm3": 3.9e+19, "valence_top_at": "Γ", "distance_to_the_next_valence_band_eV": 0.0}, "structure": {"cell": {"a": 4.09, "b": 14.577, "c": 17.254}, "sites": [["Cs", "4c", 0, 0.0609, 0.25], ["Er", "8f", 0, 0.1932, 0.5919], ["Cu", "4c", 0, 0.344, 0.25], ["Cu", "8f", 0, 0.4184, 0.5316], ["Se", "4c", 0, 0.7628, 0.25], ["Se", "8f", 0, 0.1683, 0.0689], ["Se", "8f", 0, 0.4372, 0.1121]], "relaxed_in": "r²SCAN", "starting_structure": "a measured one from the Crystallography Open Database"}, "ground_state": {"method": "r²SCAN", "program": "our DFT code", "energy_above_hull_meV_per_atom": 6, "magnetic_order_without_4f_moments": "none"}, "run_times": {"this_property": ["Our DFT code, r²SCAN single point with band energies, 6 runs (22 atoms, 20 k-points): from 15 s (bands at 32 k-points) to 2.0 min (bands at 320 k-points) on 16 vCPUs (AMD EPYC), summing to 6.3 min.", "Our DFT code, r²SCAN single point with band energies (22 atoms, 20 k-points, bands at 1 k-point): 22 s on 4 vCPUs (AMD EPYC).", "BoltzTraP2, band interpolation and Boltzmann transport (22 atoms, 13 bands, 445 irreducible k-points): 15 s on 4 vCPUs (Intel Xeon).", "Together these used 1.7 vCPU-hours."]}}